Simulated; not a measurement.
{"formula": "Sr4GaTaO8", "space_group": "Cmmm", "property": "electric field gradients and quadrupole couplings", "method": {"name": "r²SCAN", "program": "dft", "known_error": "In our tests on 74 crystals, 83 quadrupole couplings of various elements lay typically 10% from the measured ones, and within 25% four times in five, though small ones can be far off."}, "notes": ["The gradients are for atoms at rest. Vzz is the tensor's principal value of largest size. A coupling is the size of eQVzz/h, for the isotope's tabulated quadrupole moment Q (Stone, IAEA, INDC(NDS)-0833, 2021). A site's number counts its element's sites in the structure's order.", "Spin–orbit coupling is left out, which can move the gradients at and beside Ta. In our tests it moved some heavy elements' by next to nothing, and Bi's in Bi₂Se₃ by over half.", "The remaining notes are on the crystal's structure and ground state.", "In a wide-gap oxide of Ti, V, Nb, Ta, Mo or W, the gap in r²SCAN is typically 0 to 15% below the measured edge of absorption, by our tests."], "caution": "Some of these results are doubtful; see the notes after them.", "structure": {"cell": {"a": 5.564, "b": 12.619, "c": 5.555}, "sites": [["Sr", "4i", 0, 0.3515, 0], ["Sr", "4j", 0, 0.1446, 0.5], ["Ga", "2a", 0, 0, 0], ["Ta", "2c", 0.5, 0, 0.5], ["O", "4i", 0, 0.1589, 0], ["O", "4j", 0, 0.34, 0.5], ["O", "8o", 0.2508, 0, 0.2518]], "relaxed_in": "r²SCAN", "starting_structure": "a guess, made by putting other elements into another crystal's structure, and relaxing or resizing it with learned potentials"}, "values": {"sites": {"Sr1": {"Vzz_1e21_V_per_m2": -5.1, "asymmetry": 0.6, "isotope": "87Sr", "quadrupole_coupling_size_MHz": 37.6, "highest_NQR_line_MHz": 6.08}, "Sr2": {"Vzz_1e21_V_per_m2": -4.06, "asymmetry": 0.81, "isotope": "87Sr", "quadrupole_coupling_size_MHz": 29.9, "highest_NQR_line_MHz": 4.71}, "Ga": {"Vzz_1e21_V_per_m2": -3.8, "asymmetry": 0.0, "Vzz_axis": "along b (towards a neighbouring O)", "isotope": "69Ga", "quadrupole_coupling_size_MHz": 15.7, "highest_NQR_line_MHz": 7.85}, "Ta": {"Vzz_1e21_V_per_m2": 9.07, "asymmetry": 0.14, "isotope": "181Ta", "quadrupole_coupling_size_MHz": 695, "highest_NQR_line_MHz": 149}, "O1": {"Vzz_1e21_V_per_m2": 2.68, "asymmetry": 0.12, "isotope": "17O", "quadrupole_coupling_size_MHz": 1.66, "highest_NQR_line_MHz": 0.497}, "O2": {"Vzz_1e21_V_per_m2": -0.56, "asymmetry": 0.45, "isotope": "17O", "quadrupole_coupling_size_MHz": 0.345, "highest_NQR_line_MHz": 0.1}, "O3": {"Vzz_1e21_V_per_m2": 2.61, "asymmetry": 0.05, "isotope": "17O", "quadrupole_coupling_size_MHz": 1.61, "highest_NQR_line_MHz": 0.484}}}, "ground_state": {"method": "r²SCAN", "program": "dft", "energy_above_hull_meV_per_atom": 0, "magnetic_order": "none"}, "notes_on_the_results": {"notes": ["By Löwdin's projections, Ga's p orbital along the axis of Vzz holds 0.47 electrons, and the two across it 0.45 each on average. These counts move charge from anions to cations, so they compare only between sites with like neighbours, and to about 0.03 electron. In our tests an imbalance of under 0.2 electron followed the gradient poorly.", "Where the asymmetry is near 1, Vzz's sign and axis say little."]}, "run_times": {"this_property": ["r²SCAN single point with electric field gradients (14 atoms, 200 k-points): 15 s on 4 vCPUs (AMD EPYC).", "r²SCAN single point (14 atoms, 200 k-points): 16 s on 4 vCPUs (AMD EPYC).", "Together these used 2.1 vCPU-minutes."]}}